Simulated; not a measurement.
{"molecule": "iPrNH2", "what": "The cross section and rate for the ionisation of isopropylamine by electrons, with its polarisability, in the gas", "formula": "C3H9N", "smiles": "CC(C)N", "about": "Each species is calculated as one molecule in vacuum, in its lowest form found. Molecules are chosen to fill series, and some have never been made.", "series": ["The ions of the primary amines RNH2, in the gas"], "method": {"structure": "The lowest form found of the neutral, a singlet, from starts that the learned potential OrbMol-v2 proposed. It was relaxed in ωB97X-D3(BJ), in PySCF.", "cross_section": "The binary-encounter-Bethe (BEB) model of Kim and Rudd (Phys. Rev. A 50, 3954), a formula with no fitted constant, on the binding and kinetic energies of Hartree–Fock orbitals from PySCF 2.15.1. Those are in def2-TZVP. The level with the largest share (100%) of the orbital that ωB97X-D3(BJ)'s ion lacks is moved to ωB97M-V's vertical ionisation energy, as is any that lies above that, and the others keep Hartree–Fock's energies, which are often too deep. The rates depend strongly on those levels, so they're rougher than the peak. It's the total over all the ions that a collision gives, but leaves out excitation followed by autoionisation. Orbitals of like energies are listed together.", "on_G₀W₀'s_levels": "The same sum, on ωB97X-D3(BJ)'s orbitals in that basis, with their binding energies from PySCF's G₀W₀ (density-fitted, by analytic continuation), and with no level moved. Each estimates a band of the photoelectron spectrum, without spin–orbit coupling, though beyond about 20 eV a real band often breaks up into satellites. Levels that DFT puts deeper than 40 eV only keep DFT's energies, and are marked so. A level's make-up is Löwdin's, in the free atoms' orbitals.", "dipole_and_polarisability": "ωB97M-V without its VV10 term, in PySCF, with all electrons in x2c-TZVPPall and diffuse functions. The polarisability is the electronic part alone, from the dipole in small static fields."}, "checks_against_measurements": ["On 13 measured peak cross sections of main-group molecules (etchants, CO2 and halides of Si, Ga, Ge and Sn), BEB on Hartree–Fock's levels is off by a mean of 1.54 Å² (20.6%), and it misses the limits that were set beforehand (20% in values, 50% in their differences, and 85% of those with the right sign). Its mean signed error is -9.8%, and its largest is 3.71 Å². Its differences between related molecules are 38% off, and 10 of the 11 that are clearly not zero have the right sign. On those 13, BEB on G₀W₀'s levels is off by 22.7%, and misses the limits too. On 7 more (alcohols, oxides of nitrogen and C2H2), which are too few to judge, the two are off by 12.5% and 20.6%, or 16.1% and 19.5% with a rough value for SiMe4.", "The rates, and the cross sections away from the peak, aren't checked.", "On 240 measured photoelectron bands up to 20 eV, of 50 small closed-shell molecules with no metal (matched in order), G₀W₀ is off by a mean of 0.24 eV (1.6%) and at most 1.0 eV, which passes the limit of 3% that was set beforehand. On 58 measured first bands of closed shells, many with heavy atoms, G₀W₀ is off by a mean of 0.15 eV (1.3%) and at most 0.5 eV, which passes the limit of 3% that was set beforehand. Radicals' aren't checked.", "On 16 measured polarisabilities (of hydrides, halides, three metallocenes and OsO4), ωB97M-V is off by a mean of 0.31 Å³ (3.6%), which passes the limit of 6% that was set beforehand, as do its trends. Its mean signed error is -2.2%, and its largest is 0.93 Å³. Its differences between related molecules are 11% off, and 23 of the 23 that are clearly not zero have the right sign."], "vertical_ionisation_energy_eV": {"ωB97M-V": 9.39, "PBE0-D3(BJ)": 9.22, "r²SCAN-D4": 9.12, "B2GP-PLYP-D3(BJ)": 9.4, "CCSD(T)": 9.49}, "Hartree–Fock_orbitals_[binding_eV,kinetic_eV,electrons]": [[10.5, 42.0, 2, "moved to the ionisation energy"], [12.9, 35.1, 2], [13.3, 33.2, 2], [13.7, 33.5, 2], [14.4, 28.7, 4], [16.2, 27.6, 2], [17.6, 27.8, 2], [17.7, 33.1, 2], [21.1, 36.1, 2], [25.2, 34.8, 2], [27.5, 39.2, 2], [32.1, 45.3, 2], [305.4, 435.9, 6], [422.7, 601.9, 2]], "BEB_cross_section_Å²": {"10 eV": 0.0771, "12 eV": 0.344, "15 eV": 1.1, "20 eV": 3.35, "30 eV": 6.9, "50 eV": 9.99, "70 eV": 10.7, "100 eV": 10.5, "200 eV": 8.39, "500 eV": 4.93, "1000 eV": 2.99}, "its_peak": {"eV": 77, "Å²": 10.7}, "BEB_rate_coefficient_for_Maxwellian_electrons_m³_per_s": {"kT = 2 eV": {"value": 2.1e-16, "with_the_methods'_highest_and_lowest_ionisation_energies": [2e-16, 2.3e-16]}, "kT = 3 eV": {"value": 1.7e-15, "with_the_methods'_highest_and_lowest_ionisation_energies": [1.7e-15, 1.9e-15]}, "kT = 5 eV": {"value": 1.2e-14, "with_the_methods'_highest_and_lowest_ionisation_energies": [1.2e-14, 1.3e-14]}, "kT = 10 eV": {"value": 6.8e-14, "with_the_methods'_highest_and_lowest_ionisation_energies": [6.8e-14, 6.9e-14]}}, "on_G₀W₀'s_levels": {"G₀W₀_levels_[binding_eV,kinetic_eV,electrons,make-up]": [[9.6, 43.4, 2, "74% N 2p"], [12.2, 35.7, 2, "72% C 2p, 23% H 1s"], [12.6, 32.5, 2, "55% C 2p, 31% H 1s"], [13.0, 35.2, 2, "44% C 2p, 33% H 1s"], [13.7, 29.5, 4, "55% C 2p, 36% H 1s"], [15.3, 28.1, 2, "63% C 2p, 26% H 1s"], [16.5, 28.2, 2, "53% C 2p, 22% H 1s"], [16.7, 33.7, 2, "50% N 2p, 29% H 1s"], [19.2, 37.2, 2, "32% H 1s, 28% C 2s"], [22.5, 35.6, 2, "48% C 2s, 33% H 1s"], [24.2, 40.2, 2, "42% C 2s, 26% H 1s"], [27.9, 45.8, 2, "42% N 2s, 24% C 2s"], [279.5, 435.5, 6, "99% C 1s", "DFT's"], [391.4, 601.4, 2, "100% N 1s", "DFT's"]], "BEB_cross_section_Å²": {"10 eV": 0.0476, "12 eV": 0.296, "15 eV": 1.33, "20 eV": 3.89, "30 eV": 7.78, "50 eV": 11.0, "70 eV": 11.7, "100 eV": 11.4, "200 eV": 9.04, "500 eV": 5.29, "1000 eV": 3.2}, "its_peak": {"eV": 74, "Å²": 11.7}, "BEB_rate_coefficient_for_Maxwellian_electrons_m³_per_s": {"kT = 2 eV": 2.2e-16, "kT = 3 eV": 1.9e-15, "kT = 5 eV": 1.4e-14, "kT = 10 eV": 7.7e-14}, "agreement": "Its first level, at 9.59 eV, is 2% above ωB97M-V's vertical ionisation energy. Its peak is 9% above that on Hartree–Fock's levels, and its rate at kT = 3 eV is 12% above theirs."}, "in_ωB97M-V": {"dipole_moment_D": 1.28, "mean_polarisability_Å³": 7.56}, "atoms_in_ωB97X-D3(BJ)_Å": "C 0.000 0.000 0.000; C -1.471 0.306 -0.268; C -2.365 -0.881 0.081; N -1.873 1.459 0.548; H 0.637 0.864 -0.252; H 0.341 -0.857 -0.602; H 0.151 -0.234 1.066; H -1.584 0.511 -1.354; H -2.098 -1.766 -0.519; H -2.262 -1.133 1.148; H -3.425 -0.650 -0.114; H -2.840 1.704 0.369; H -1.314 2.273 0.317", "run_times": ["ωB97X-D3(BJ) relaxations of a neutral species, with its vibrations, and its single points in four functionals and with spin–orbit coupling, and its ions at that structure, its Hartree–Fock orbitals and its dipole in small fields, in PySCF (13 atoms): 236 s on 4 vCPUs (AMD EPYC).", "ωB97X-D3(BJ) single points of a neutral and its cation, with the neutral's Hartree–Fock orbitals and G0W0 levels, in PySCF (13 atoms): 26 s on 4 vCPUs (AMD EPYC)."]}